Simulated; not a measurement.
{"material": "amorphous Hf₆₃Ti₂₇Si₁₀ oxide", "family": "amorphous high-κ oxides", "design": {"base": "Hf", "second": "Ti", "second_percent": 27, "third": "Si", "third_percent": 10, "fourth": null, "fourth_percent": 0, "nitrogen": 0}, "nominal_atomic_percent": {"Hf": 21.0, "O": 66.67, "Si": 3.33, "Ti": 9.0}, "method": "One cell of this glass, which learned potentials quenched from the melt and DFT then relaxed. One cell's values scatter about the glass's. Springs kept the hot anions from pairing. So fast a quench leaves more disorder than a real glass has, and the composition may really crystallise or unmix. VASP then calculated the cells in r²SCAN+rVV10 at one k-point, without spin. A cell counts as relaxed if no force is over 0.15 eV/Å. A learned potential proposes how the ions follow a strain or a field, and directions in which it slides are pinned. That can leave one cell's modulus a fifth too high. The moduli are Voigt's averages, an upper bound. Neighbours are counted within 1.32 times the cation's usual distance to its three nearest anions, and their means are over the cations. The mean bond length averages each kind of bond's median. The formation energy is from the elements' crystals and molecules, whose runs had their own cutoff and k-meshes, with no correction. The electrons' responses are plain r²SCAN's. The spectrum is of independent electrons on a finer mesh, with the empty bands raised by HSE06's shift. Tauc's line is fitted where α is 30,000 to 200,000 per cm, and no gap is given where it ends well below the cells' lowest transitions. The index is at 633 nm, from ε∞ in a finite field, with that spectrum's dispersion.", "check_against_measurements": {"summary": "Against measurements on dense films and bulk glasses of oxides and oxynitrides, this method's mean error, and its root-mean-square error in a change, were: density 1% low and 5% (45 cases); Young's modulus 18% low and 21% (29 cases); index 1% high and 3% (34 cases); dielectric constant κ 3% low and 37% (76 cases); Tauc gap 13% low and 23% (31 cases, and 1 with no value). Over amorphous materials of all sorts, they were 1% high and 2% for 50 bond lengths, and 1% high and 13% for 53 coordination numbers. No formation energy or thermal conductivity was compared.", "properties": {"density": {"bar": "met", "least_change_taken_as_resolved": "12%"}, "Young's modulus": {"bar": "missed, with an error in a change of 21% (23% among films), against a bar of 11% and 64% for predicting no change", "least_change_taken_as_resolved": "26%"}, "refractive index": {"bar": "missed, with an error in a change of 4.1% among films, against a bar of 3.5% and 19% for predicting no change", "least_change_taken_as_resolved": "7%"}, "dielectric constant κ": {"bar": "missed, with an error in a change of 37% (45% among films), against a bar of 15% and 90% for predicting no change", "least_change_taken_as_resolved": "57%"}, "Tauc gap": {"bar": "missed, with an error in a change of 23%, against a bar of 9% and 39% for predicting no change", "least_change_taken_as_resolved": "26%"}, "mean bond length": {"bar": "missed, with an error in a change of 2.7% among films, against a bar of 2% and 22% for predicting no change", "least_change_taken_as_resolved": "4%"}, "mean coordination number": {"bar": "missed, with an error in a change of 13% (15% among films), against a bar of 10% and 69% for predicting no change", "least_change_taken_as_resolved": "17%"}}}, "atoms_in_the_cell": {"Hf": 21, "O": 66, "Si": 3, "Ti": 9}, "density_g_per_cm3": 7.2, "youngs_modulus_gpa": 135.31, "mean_coordination": 5.788, "mean_bond_length_angstrom": 2.024, "formation_energy_ev_per_atom": -3.535, "static_dielectric_constant": 16.71, "refractive_index": 2.081, "tauc_gap_ev": 4.547, "bulk_modulus_gpa": 120.345, "shear_modulus_gpa": 51.542, "electronic_dielectric_constant": 4.178, "hse06_gap_between_levels_at_gamma_ev": 4.449, "failures": [], "structure_from_the_learned_potential": {"cubic_cell_side_angstrom": 10.716, "positions_angstrom": {"Hf": [[4.887, 5.343, 3.387], [0.325, 2.263, 3.573], [8.917, 1.439, 0.52], [1.288, 6.295, 4.25], [4.559, 4.573, 0.263], [3.544, 5.361, 6.554], [1.413, 9.335, 3.01], [7.026, 2.251, 3.582], [9.265, 10.581, 4.984], [0.616, 0.09, 8.159], [3.67, 1.902, 2.967], [3.136, 9.365, 5.967], [7.355, 6.527, 0.734], [8.596, 8.719, 7.566], [1.468, 1.278, 0.517], [2.924, 9.213, 10.672], [8.925, 7.469, 3.802], [10.411, 5.675, 7.029], [5.533, 0.632, 5.988], [0.064, 3.681, 9.727], [5.424, 8.87, 8.818]], "O": [[5.325, 9.42, 4.914], [2.942, 5.626, 0.001], [5.797, 9.943, 2.07], [3.733, 8.048, 9.356], [4.64, 5.492, 8.342], [9.756, 10.333, 6.893], [3.234, 10.425, 3.708], [5.522, 5.921, 1.52], [9.222, 3.482, 0.358], [7.424, 7.923, 2.21], [7.893, 0.937, 2.229], [6.563, 7.646, 7.317], [0.387, 5.146, 0.6], [10.499, 1.426, 1.733], [5.913, 1.501, 7.706], [3.26, 3.421, 6.77], [10.444, 1.381, 9.827], [10.113, 9.237, 9.065], [0.891, 5.495, 8.94], [5.353, 5.488, 5.559], [8.699, 5.797, 2.358], [8.453, 1.779, 7.993], [9.055, 3.103, 3.04], [4.627, 2.671, 10.31], [9.243, 6.918, 7.919], [7.357, 6.61, 4.794], [1.874, 2.351, 2.246], [10.112, 3.791, 7.825], [4.76, 9.813, 7.231], [3.453, 0.785, 6.156], [4.048, 3.909, 2.176], [9.065, 9.454, 3.256], [2.03, 10.696, 9.64], [1.581, 5.868, 6.313], [0.949, 9.829, 1.077], [3.11, 5.371, 4.382], [1.764, 2.936, 10.219], [3.418, 0.717, 1.181], [2.119, 2.373, 4.663], [7.038, 1.309, 10.203], [0.419, 0.113, 4.009], [1.248, 1.701, 7.176], [5.102, 1.933, 4.484], [4.86, 10.198, 10.219], [3.181, 8.585, 1.898], [7.202, 4.831, 7.374], [1.274, 7.671, 10.54], [10.251, 6.736, 5.188], [8.466, 8.737, 5.543], [1.663, 9.466, 7.161], [7.366, 0.56, 4.871], [7.333, 2.916, 5.625], [5.0, 7.384, 3.671], [6.562, 4.243, 3.659], [8.781, 9.972, 0.529], [0.27, 7.604, 2.898], [7.279, 10.098, 8.423], [6.653, 7.51, 9.836], [4.031, 7.483, 6.307], [5.594, 1.918, 2.025], [9.852, 1.897, 5.323], [9.217, 7.269, 0.158], [2.17, 8.172, 4.538], [0.459, 4.517, 3.335], [6.581, 4.979, 10.182], [9.136, 4.616, 5.733]], "Si": [[1.432, 6.056, 10.394], [7.16, 1.03, 8.584], [2.497, 2.109, 6.238]], "Ti": [[9.824, 4.482, 2.035], [5.713, 7.591, 5.512], [7.228, 4.828, 5.494], [7.714, 9.758, 2.001], [4.567, 9.126, 3.065], [10.264, 8.654, 0.035], [8.961, 2.876, 6.568], [5.152, 1.186, 0.371], [6.366, 5.881, 8.542]]}}, "structure_relaxed_by_dft": {"cubic_cell_side_angstrom": 10.705, "positions_angstrom": {"Hf": [[4.882, 5.329, 3.377], [0.335, 2.274, 3.574], [8.907, 1.467, 0.527], [1.292, 6.279, 4.247], [4.544, 4.564, 0.259], [3.549, 5.365, 6.552], [1.423, 9.32, 2.997], [7.013, 2.234, 3.579], [9.266, 10.567, 4.97], [0.599, 0.105, 8.153], [3.674, 1.868, 2.977], [3.128, 9.361, 5.961], [7.337, 6.513, 0.748], [8.588, 8.714, 7.559], [1.471, 1.29, 0.519], [2.923, 9.22, 10.651], [8.916, 7.454, 3.796], [10.4, 5.674, 7.015], [5.536, 0.628, 5.99], [0.058, 3.685, 9.705], [5.407, 8.834, 8.8]], "O": [[5.332, 9.407, 4.909], [2.931, 5.637, 0.024], [5.793, 9.944, 2.076], [3.695, 8.046, 9.314], [4.64, 5.493, 8.352], [9.727, 10.34, 6.891], [3.23, 10.411, 3.708], [5.495, 5.928, 1.513], [9.186, 3.505, 0.336], [7.404, 7.919, 2.208], [7.893, 0.927, 2.234], [6.57, 7.641, 7.311], [0.373, 5.153, 0.592], [10.489, 1.471, 1.735], [5.902, 1.513, 7.71], [3.284, 3.422, 6.759], [10.431, 1.394, 9.825], [10.096, 9.231, 9.053], [0.893, 5.507, 8.924], [5.35, 5.485, 5.546], [8.675, 5.791, 2.354], [8.456, 1.779, 8.003], [9.015, 3.105, 3.027], [4.636, 2.658, 10.304], [9.226, 6.909, 7.908], [7.348, 6.595, 4.785], [1.89, 2.332, 2.255], [10.102, 3.797, 7.805], [4.76, 9.803, 7.218], [3.452, 0.775, 6.15], [4.056, 3.89, 2.167], [9.056, 9.433, 3.238], [2.025, 10.696, 9.621], [1.583, 5.835, 6.292], [0.951, 9.853, 1.079], [3.112, 5.365, 4.376], [1.762, 2.955, 10.215], [3.419, 0.708, 1.168], [2.119, 2.367, 4.663], [7.034, 1.294, 10.204], [0.423, 0.1, 3.995], [1.246, 1.716, 7.174], [5.097, 1.928, 4.488], [4.866, 10.162, 10.213], [3.185, 8.59, 1.888], [7.197, 4.806, 7.37], [1.267, 7.681, 10.544], [10.239, 6.707, 5.174], [8.491, 8.712, 5.529], [1.637, 9.468, 7.14], [7.362, 0.547, 4.87], [7.325, 2.898, 5.623], [4.993, 7.371, 3.674], [6.553, 4.228, 3.654], [8.796, 9.99, 0.527], [0.274, 7.596, 2.898], [7.261, 10.088, 8.404], [6.633, 7.487, 9.834], [4.034, 7.476, 6.317], [5.597, 1.902, 2.026], [9.832, 1.894, 5.294], [9.192, 7.284, 0.155], [2.18, 8.156, 4.533], [0.453, 4.496, 3.332], [6.58, 4.951, 10.194], [9.114, 4.606, 5.725]], "Si": [[1.423, 6.065, 10.385], [7.152, 1.032, 8.58], [2.507, 2.109, 6.239]], "Ti": [[9.8, 4.471, 2.025], [5.72, 7.586, 5.518], [7.213, 4.805, 5.48], [7.719, 9.755, 1.99], [4.572, 9.103, 3.063], [10.247, 8.665, 0.038], [8.955, 2.869, 6.564], [5.148, 1.17, 0.371], [6.374, 5.843, 8.553]]}}, "run_times": ["melt and quench on the learned potential PET-MAD-S 1.6 (with VASP's single points, to correct its pressure), 6 runs (99 to 102 atoms): 7,643 to 8,958 s each on 4 vCPUs (AMD EPYC, Intel Xeon).", "r²SCAN+rVV10 relaxation in VASP, 6 runs (99 to 102 atoms): 485 to 2,100 s each on 16 vCPUs (AMD EPYC, Intel Xeon).", "r²SCAN response to a field in VASP, 4 runs (99 to 102 atoms): 884 to 2,368 s each on 16 vCPUs (AMD EPYC, Intel Xeon).", "r²SCAN+rVV10 force constants in VASP, 4 runs (99 to 102 atoms): 662 to 883 s each on 16 vCPUs (AMD EPYC, Intel Xeon).", "r²SCAN+rVV10 elastic constants in VASP, 6 runs (99 to 102 atoms): 850 to 2,751 s each on 16 vCPUs (AMD EPYC, Intel Xeon).", "HSE06 levels in VASP, 4 runs (99 to 102 atoms): 264 to 379 s each on 16 vCPUs (AMD EPYC).", "r²SCAN optical spectrum in VASP, 4 runs (99 to 102 atoms): 771 to 1,063 s each on 16 vCPUs (AMD EPYC)."]}